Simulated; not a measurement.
{"material": "amorphous In₃₈Ga₃₃Zn₂₉ oxide", "nominal_atomic_percent": {"Ga": 14.01, "In": 16.14, "O": 57.54, "Zn": 12.31}, "how_its_cells_were_made": "The learned potential PET-MAD-S 1.6 cooled 6 melts of about 99 atoms (starting temperature 3100 to 3400 K) at 68 to 75 K/ps, with its pressure corrected to DFT's, to 45% of their starting temperature, and then to 300 K in a few ps. VASP, in r²SCAN+rVV10 without spin, then relaxed each glass's atoms and volume at 0 K. Springs kept the hot anions from pairing. So fast a quench leaves more disorder than a real glass has, and the composition may really crystallise or unmix.", "cell": "Number 2 of 6. One cell's values scatter about the glass's.", "atoms_in_the_cell": {"Ga": 14, "In": 16, "O": 57, "Zn": 12}, "structure": {"method": "A learned potential's quench, last relaxed in r²SCAN+rVV10 by our DFT code.", "cubic_cell_side_angstrom": 10.651, "positions_angstrom": {"Ga": [[1.95, 3.57, 5.68], [7.62, 1.61, 2.58], [0.06, 5.76, 10.11], [6.1, 9.86, 8.6], [8.67, 6.03, 7.71], [1.3, 9.51, 6.24], [2.27, 3.4, 0.96], [6.69, 2.34, 7.93], [9.18, 8.69, 6.9], [1.52, 0.89, 3.34], [9.63, 9.9, 3.9], [5.05, 3.7, 5.78], [4.21, 5.04, 2.84], [2.69, 1.22, 9.03]], "In": [[3.84, 0.76, 5.92], [0.35, 3.45, 8.72], [3.71, 8.64, 3.6], [5.48, 1.99, 10.64], [6.56, 9.43, 2.1], [5.25, 7.06, 0.29], [6.26, 6.78, 5.06], [6.7, 10.28, 5.22], [0.5, 8.31, 1.79], [10.02, 3.68, 2.21], [0.77, 9.07, 9.25], [10.47, 0.9, 0.65], [8.93, 0.46, 8.57], [9.52, 6.59, 4.69], [8.28, 3.62, 5.35], [3.22, 9.97, 0.65]], "O": [[0.53, 0.03, 4.85], [6.54, 4.71, 6.07], [5.38, 10.03, 6.89], [4.44, 5.78, 9.54], [10.52, 10.06, 7.52], [5.23, 0.81, 4.4], [1.88, 7.77, 3.19], [7.35, 6.35, 9.01], [9.89, 7.44, 8.31], [7.88, 9.28, 8.26], [6.18, 0.87, 1.6], [1.6, 0.29, 10.21], [10.0, 1.88, 9.5], [8.35, 4.81, 1.22], [8.0, 7.31, 6.27], [9.41, 4.81, 9.06], [8.68, 9.98, 5.59], [0.58, 4.22, 0.39], [5.1, 8.46, 9.21], [4.28, 6.48, 4.06], [10.0, 7.11, 0.44], [0.18, 10.38, 2.39], [2.01, 8.31, 7.67], [4.61, 8.67, 1.56], [7.13, 3.02, 3.61], [2.45, 3.0, 9.54], [8.92, 2.07, 1.42], [6.37, 3.42, 9.4], [1.6, 5.4, 5.31], [3.46, 4.24, 6.71], [2.57, 4.88, 2.1], [8.23, 2.07, 6.95], [4.49, 3.67, 4.04], [5.23, 2.21, 6.84], [6.82, 0.85, 9.13], [3.98, 2.66, 1.29], [7.24, 7.92, 0.84], [3.05, 0.02, 2.67], [5.5, 5.45, 1.63], [4.24, 0.5, 9.82], [10.33, 5.55, 3.06], [2.42, 2.04, 4.67], [0.74, 2.82, 6.82], [7.96, 10.58, 3.25], [3.04, 9.4, 5.45], [2.46, 0.49, 7.4], [1.12, 2.21, 1.97], [9.46, 8.18, 3.17], [1.9, 8.37, 0.22], [1.31, 5.47, 8.65], [5.92, 8.69, 4.04], [9.46, 5.12, 6.28], [9.82, 2.7, 4.26], [7.66, 6.05, 3.71], [0.08, 7.98, 5.81], [4.78, 7.04, 6.61], [9.66, 9.8, 10.29]], "Zn": [[1.53, 5.89, 3.36], [8.55, 6.69, 1.89], [3.35, 6.09, 5.77], [3.9, 8.66, 7.34], [5.63, 6.52, 8.23], [4.41, 1.85, 3.02], [7.7, 4.64, 10.1], [10.4, 1.58, 5.76], [8.49, 8.12, 9.91], [0.89, 6.66, 7.14], [3.18, 4.7, 8.71], [6.95, 4.6, 2.55]]}}, "density": {"method": "The volume that VASP's r²SCAN+rVV10 gave after the learned potential's quench.", "known_error": "It was 4% from the measured density (root mean square) in 45 oxide glasses and dense films.", "g_per_cm3": 6.2}, "thermal_conductivity": {"method": "Calculated by the harmonic theory of Allen and Feldman, in r²SCAN+rVV10 without spin, by our plane-wave PAW DFT code. That relaxed the cell's atoms again at its volume, to 0.003 eV/Å, and found its force constants by perturbation theory, at 500 eV and Γ. They were interpolated to 4×4×4 wavevectors, with the long-ranged forces of the Born charges. A mode's diffusivity sums its couplings to the others by the heat flux, and we gave that sum's delta function a Gaussian's standard deviation of 1 meV, which is four spacings of the lower half of the modes. The modes have Bose–Einstein statistics, and the structure is frozen at every temperature. Anharmonicity, the long free paths of sound waves, any electrons' heat and a film's interfaces are left out.", "known_error": "It usually reads low, and it failed its check on films. For about 55 bulk oxide glasses at room temperature, it gave a median 0.8 of the measured value, and 0.65 to 1.1 for eight in ten. About a quarter of those were measured as diffusivities, which we multiplied by our own heat capacities. For 19 oxide and nitride films the median was 0.8 too, but that range was 0.5 to 1.6, and it predicted the changes between one laboratory's films no better than assuming none. In–Zn and In–Ga–Zn oxides read 0.45 to 0.75, and no oxide of Hf or Zr could be checked. Other temperatures are nearly unchecked, and the cold values can be much lower still, as Si₃N₄'s was at 100 K.", "at_300_k_w_per_m_k": 0.829, "along_x_y_and_z_at_300_k_w_per_m_k": [0.825, 0.794, 0.868], "by_temperature_w_per_m_k": {"100 K": 0.463, "150 K": 0.611, "200 K": 0.712, "250 K": 0.781, "300 K": 0.829, "400 K": 0.886, "500 K": 0.918, "600 K": 0.936}}, "dielectric_response": {"method": "Perturbation theory in r²SCAN+rVV10 by our DFT code, on a shifted 2×2×2 mesh, with the ions' part from the harmonic modes at Γ. One soft mode can dominate that part in a cell.", "known_error": "These weren't themselves checked against measurements. In 356 oxide cells both constants were a median 2% above those of a method in VASP, whose static constant erred by about 25% against measured oxides. That one was 1.6 to 1.8 times too high for five of nine films with much La or Zr, and only 0.4 to 0.6 of the four highest measured constants, those of Nb₂O₅, SrTa₂O₆, LaLuO₃ and a bismuth borate.", "electronic_dielectric_constant": 4.22, "static_dielectric_constant": 21.4, "mean_born_charges_e": {"Ga": 2.97, "In": 3.24, "O": -2.1, "Zn": 2.19}}, "run_times": ["r²SCAN+rVV10 relaxation, perturbation theory with a field and Allen–Feldman sums in our DFT code (99 atoms): 606 s on 16 vCPUs (AMD EPYC)."]}